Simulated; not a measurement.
{"formula": "Sr3SiO", "space_group": "Pnma", "property": "point defect", "of": {"defect": "N on Si's site"}, "method": {"name": "r²SCAN+rVV10 supercell at one k-point, searched from several starting structures in PBEsol, corrected for its size, and set against HSE06's band edges", "program": "VASP 6.6.1, with our DFT code for the band edges and the permittivity, and pydefect 0.10.1 for the correction", "known_error": "Twenty donors' levels were 0.15 eV from measured ones on average, but the seven deeper than 0.1 eV were 0.4 off and the worst 1.4; formation energies were 0.5 eV off for Schottky and Frenkel pairs, nearly all in halides, and a like calculation of neutral oxygen vacancies was 0.8 eV off."}, "notes": ["N₂ and O₂ are taken as no richer than at 1000 K and 1 bar, and all else is at 0 K.", "Only the nearest neighbours are listed, so longer bonds may be left out."], "caution": "Some of these results are doubtful; see the notes after them.", "structure": {"cell": {"a": 7.099, "b": 10.046, "c": 7.103}, "sites": [["Sr", "4c", 0.0069, 0.25, 0.0559], ["Sr", "8d", 0.2237, 0.0289, 0.7234], ["Si", "4c", 0.4811, 0.25, -0.0042], ["O", "4a", 0, 0, 0]], "relaxed_in": "r²SCAN+rVV10", "starting_structure": "a measured one from the Crystallography Open Database"}, "values": {"host_band_gap_eV": 0.7, "stable_charges": [1, 0], "transition_levels": [{"charges": "+1/0", "above_valence_band_eV": 0.37, "below_conduction_band_eV": 0.33}], "formation_energy_with_fermi_level_at_valence_band_top_eV": {"+1": 1.73, "0": 2.1, "-1": 2.87}, "formation_energy_with_fermi_level_in_mid_gap_eV": 2.08, "growth_for_these_energies": {"favours_the_defect": "most", "chemical_potentials_from_elements_at_0_K_eV": {"N": -2.21, "Si": -1.56}, "in_equilibrium_with": ["elemental Sr", "solid SrO from the Materials Project", "solid Sr₅Si₂N₆ from the Materials Project"]}, "unpaired_electrons": {"+1": 0, "0": 1}, "capture_of_a_carrier": {"charge_before": 0, "captures": "hole", "zero_phonon_line_eV": 0.37, "relaxation_energy_eV": 0.32, "mean_phonon_energy_meV": 28, "huang_rhys_factor": 11.6, "classical_barrier_to_nonradiative_capture_eV": 0.0, "emission_peak_if_radiative_eV": null, "emission_width_at_300_K_eV": null}}, "ground_state": {"method": "r²SCAN+rVV10", "program": "our DFT code", "energy_above_hull_meV_per_atom": 0, "magnetic_order": "none"}, "notes_on_the_results": {"notes": ["Charges from +1 to −1 were calculated, in a supercell of 60 atoms whose images lie 10.0 Å apart. There, at one mean-value k-point, away from Γ, VASP relaxed ten defect structures with PBEsol, and then, with r²SCAN+rVV10, the best at each charge that the defect held. A relaxation stops, often at its first step in the second functional, once it is predicted to gain under 4 meV more in the first or 8 meV in the second, and that gain is counted. One that runs out of steps may have up to 50 meV left. The size correction (after Kumagai and Oba) uses a static permittivity of 24 to 28 by axis, from our DFT code's perturbation theory with r²SCAN. That functional gives this crystal a direct gap of only 0.50 eV, so the permittivity is a rough one, from a coarse k-mesh that avoids the points of high symmetry.", "Aligned by the mean electrostatic potential, HSE06's valence-band top lies 0.18 eV below r²SCAN+rVV10's, and its conduction-band bottom 0.06 eV above r²SCAN+rVV10's, whose gap is 0.47 eV with the supercell's settings. Unless it is said below, a deep level stays put while those edges move, so its depth changes by that edge's shift.", "No negative state was found to be stable in the gap (though the crossing (0/−1) lies only 0.07 eV inside the conduction band).", "At a charge of +1, it has 5 Sr at 2.57 to 2.66 Å, where Si had 9 Sr at 3.19 to 3.76 Å (of which 5 Sr are now 4.02 to 4.76 Å away), and lies 1.3 Å off the site. At a charge of 0, with one unpaired electron and 49% of the atoms' spin on one N, it has 5 Sr at 2.49 to 2.58 Å, where Si had 9 Sr at 3.19 to 3.76 Å (of which 5 Sr are now 3.93 to 4.92 Å away), and lies 1.6 Å off the site.", "At a charge of −1 it or the atoms near it can rearrange, but the best such structure that was found misses being stable by 0.07 eV where it comes nearest: it has 6 Sr at 2.54 to 2.81 Å, where Si had 9 Sr at 3.19 to 3.76 Å (of which 4 Sr are now 4.47 to 4.98 Å away), and lies 1.6 Å off the site.", "At a charge of 0 the defect can capture a hole from the valence-band top, which frees 0.37 eV. The atoms then move, by 3.1 amu^½ Å in mass-weighted distance, and give 0.32 eV to phonons, so the emission peaks at 0.05 eV. Of that relaxation, 0.10 eV is the correction for the cell's size, mostly for the ions' polarisation beyond it. The motion and its forces are only those within the cell. By the forces that set off that motion, the phonons' mean energy is 28 meV, and so the Huang–Rhys factor is 12. That makes the band 0.22 eV wide at half its height in the cold, and 0.32 eV at 300 K. The two states' parabolas cross 0.00 eV up, which is the classical barrier to capture without light. Any error in HSE06's gap passes into these energies. Stiff modes rule the phonons' mean energy, so the Huang–Rhys factor is a lower bound. By these energies so much of what the capture frees goes to phonons that it would hardly give light, so its peak and width are only for information. In our tests in GaN, this method's emission peaks were 0.15 to 0.9 eV too low.", "The remaining notes are on the crystal's structure and ground state.", "In r²SCAN+rVV10, a gap as narrow as this crystal's is often half the real one, or less."]}, "run_times": {"this_property": ["Our DFT code, r²SCAN single point, 2 runs (20 atoms): 13 s (24 k-points) and 24 s (72 k-points) on 4 vCPUs (AMD EPYC).", "Our DFT code, r²SCAN single point with band energies (20 atoms, 54 k-points, bands at 74 k-points): 15 s on 16 vCPUs (AMD EPYC).", "Our DFT code, r²SCAN single point with band energies, 2 runs (20 atoms): 17 s (54 k-points, bands at 5 k-points) and 17 s (32 k-points, bands at 4 k-points) on 4 vCPUs (AMD EPYC).", "Our DFT code, HSE06 single point (20 atoms, 32 k-points): 62 s on 32 vCPUs (AMD EPYC).", "Our DFT code, r²SCAN DFPT permittivity and Born charges with their ground state (20 atoms, 3×3×3 k-mesh): 3.2 min on 16 vCPUs (AMD EPYC).", "Our DFT code, r²SCAN DFPT Γ-point phonons with their ground state (20 atoms, 3×3×3 k-mesh): 28 min on 16 vCPUs (AMD EPYC).", "pydefect, finite-size charge corrections, 11 runs: 2 to 3 s each on 4 vCPUs (AMD EPYC), summing to 27 s.", "Its runs, timed or not, include those on the perfect crystal, and any on an element, but not those behind its hull of competing phases."]}}